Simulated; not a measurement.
{"formula": "Sc2OsGa", "space_group": "P4/mmm", "property": "plasma frequency and Fermi velocity", "method": {"name": "r²SCAN", "program": "The DFT code and BoltzTraP2 26.3.1", "known_error": "In our tests on 28 metals, its plasma frequencies missed the measured ones by 13% in the median and were mostly too high, most of all in the magnets Fe and FeSn, at 1.7 and 2.6 times the measured."}, "notes": ["BoltzTraP2 interpolated the bands from 256 irreducible k-points. The sums over the Fermi surface are at 300 K, without spin–orbit coupling. The plasma frequency is Drude's, unscreened. All electrons are taken to have one mean free path λ, which isn't calculated. Correlations that make electrons heavier are left out."], "values": {"plasma_frequency_eV": 4.52, "rms_fermi_velocity_1e5_m_per_s": 6.33, "resistivity_times_mean_free_path_1e-16_ohm_m2": 16.2, "lowest_plasma_frequency_eV": 4.11, "highest_plasma_frequency_eV": 5.25, "resistivity_times_mean_free_path_along_best_axis_1e-16_ohm_m2": 12.8, "resistivity_times_mean_free_path_along_worst_axis_1e-16_ohm_m2": 18.6}, "structure": {"cell": {"a": 3.297, "c": 6.465}, "sites": [["Sc", "2g", 0, 0, 0.2334], ["Os", "1c", 0.5, 0.5, 0], ["Ga", "1d", 0.5, 0.5, 0.5]], "relaxed_in": "r²SCAN", "starting_structure": "a calculated one from the Open Quantum Materials Database"}, "ground_state": {"method": "r²SCAN", "program": "dft", "energy_above_hull_meV_per_atom": 0, "magnetic_order": "none"}, "notes_on_the_results": {"notes": ["The plasma frequency is 4.11 eV in the ab plane and 5.25 along c, with a root mean square of 4.52. On their own k-mesh, these sums have 0.34 states per eV and atom at the Fermi level.", "The resistivity times λ is 18.6 × 10⁻¹⁶ Ω m² in the ab plane and 12.8 along c, with a harmonic mean of 16.2."]}, "run_times": {"this_property": ["r²SCAN single point with band energies, 3 runs (4 atoms, 576 k-points): from 11 s (bands at 108 k-points) to 19 s (bands at 320 k-points) on 4 vCPUs (Intel Xeon), summing to 44 s.", "BoltzTraP2, band interpolation and Boltzmann transport, 2 runs (4 atoms, 3 bands): 10 s (108 irreducible k-points) and 10 s (256 irreducible k-points) on 4 vCPUs (AMD EPYC).", "Together these used 4.3 vCPU-minutes."]}}